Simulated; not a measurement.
{"formula": "RbLuTe4", "space_group": "P4/nbm", "property": "relaxed structure and formation energy", "method": {"name": "r²SCAN+rVV10", "program": "dft"}, "notes": ["A learned potential took the relaxation's first steps, and DFT finished it. No distortion of lower symmetry was looked for, except any that an order of spins or orbitals brings, so the crystal may be unstable against one.", "The values with spin–orbit coupling rest on a further run, with no atom moved. All the others leave it out.", "The hull is built from a list of measured and predicted phases of these elements, in the same method. Most of those were relaxed by a learned potential and then loosely by DFT, which in a few left the potential's cell as it was.", "The formation energy is relative to bcc Rb, hcp Lu (ferromagnetic in r²SCAN+rVV10, unlike the real metal; the moments lower that metal by about 25 meV per Lu atom) and trigonal Te.", "Our list of phases has no other structure of this formula, so none was compared."], "caution": "Some of these results are doubtful; see the notes after them.", "structure": {"origin_choice": 2, "cell": {"a": 6.777, "c": 8.928}, "sites": [["Rb", "2a", 0.25, 0.25, 0], ["Lu", "2b", 0.25, 0.25, 0.5], ["Te", "8m", 0.1036, 0.8964, 0.3004]], "relaxed_in": "r²SCAN+rVV10", "before_relaxation": {"source": "a guess, made by putting other elements into another crystal's structure, and relaxing or resizing it with learned potentials", "space_group": "P4/nbm", "origin_choice": 2, "cell": {"a": 6.783, "c": 9.135}, "sites": [["Rb", "2a", 0.25, 0.25, 0], ["Lu", "2b", 0.25, 0.25, 0.5], ["Te", "8m", 0.1034, 0.8966, 0.3038]]}}, "values": {"formation_energy_eV_per_atom": -1.033, "energy_above_hull_meV_per_atom": 11, "cohesive_energy_eV_per_atom": 3.61, "band_gap_eV": 0.22, "gap_is_direct": false, "least_direct_gap_eV": 1.17, "density_g_per_cm3": 6.24, "volume_Å3_per_atom": 34.17, "magnetic_order": "none", "formation_energy_with_spin_orbit_eV_per_atom": -1.024, "band_gap_with_spin_orbit_eV": 0.18, "least_direct_gap_with_spin_orbit_eV": 1.12, "dimensions_of_bonding": 3, "is_polar": false, "nearest_neighbours_Å": {"Te–Te": 2.81, "Lu–Te": 3.15, "Rb–Te": 3.73}, "neighbours": {"Rb": "8 Te at 3.73 Å", "Lu": "8 Te at 3.15 Å [LuTe₈ square antiprism]", "Te": "1 Te at 2.81 Å, 2 Lu at 3.15 Å and 2 Rb at 3.73 Å"}, "lowest_mixture_of_other_formulas": [{"formula": "RbLuTe2", "space_group": "R-3m", "share_of_atoms": 0.667, "formation_energy_eV_per_atom": -1.566, "structure_is_by_analogy": true}, {"formula": "Te", "share_of_atoms": 0.333}], "energy_above_that_mixture_meV_per_atom": 11}, "notes_on_the_results": {"notes": ["With a gap as narrow as this crystal's, r²SCAN+rVV10 can put the wrong valley lowest, as it does in Ge.", "Through its 8 Te, Lu shares edges with 4 Lu. That count leaves out Rb.", "The relaxed crystal is itself among the listed phases, one built by analogy with a form of RbGdTe₄.", "No moments survive from a start with parallel spins.", "The band gap is indirect, from Γ to a point near k = (0.29, 0.29, 0). The least direct gap lies at Γ. Here k is in the reciprocal axes of the conventional cell.", "In r²SCAN+rVV10, a gap as narrow as this crystal's is often half the real one, or less."], "on_the_method": {"known_error": "On compounds with a large volume per atom in our tests, it missed measured formation enthalpies by 0.06 eV per atom and volumes by 1.7% on average. Its competing phases and elements may have used any of our builds. Put on one zero, their energies agreed within 0.13 meV per atom in nine of ten, but about one magnetic run in fifty ended in another state."}}, "run_times": {"relaxation_and_ground_state": ["The learned potential PET-MAD, first guess at the structure, which DFT may not use (12 atoms): 9 s on 4 vCPUs (AMD EPYC).", "r²SCAN+rVV10 single point, 6 runs (12 atoms): from 12 s (36 k-points, light settings) to 26 s (128 k-points) on 4 vCPUs (Intel Xeon), summing to 2.0 min.", "r²SCAN+rVV10 relaxation (12 atoms, 54 k-points, 6 steps): 6 s on 16 vCPUs (AMD EPYC).", "r²SCAN+rVV10 single point with band energies (12 atoms, 64 k-points, bands at 39 k-points): 6 s on 16 vCPUs (AMD EPYC).", "r²SCAN+rVV10 single point with band energies (12 atoms, 64 k-points, bands at 13 k-points): 28 s on 4 vCPUs (Intel Xeon).", "r²SCAN+rVV10+SOC single point with band energies (12 atoms, 36 k-points, bands at 10 k-points): 19 s on 16 vCPUs (Intel Xeon).", "Together these used 19 vCPU-minutes."]}}